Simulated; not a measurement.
{"formula": "SrLaMgTaO6", "space_group": "Pc", "property": "band gap under pressure", "method": {"name": "r²SCAN, from cells of slightly less and more volume with the shape and atoms relaxed, at 0 K", "program": "dft", "known_error": "In our tests of r²SCAN on nine mostly stiff crystals without moments, the gap's dE/d ln V was on average 1.0 eV from the measured one and its dE/dP 7 meV per GPa, though a soft crystal's error per GPa can be many times that."}, "notes": ["The slopes leave out spin–orbit coupling, which can change them.", "The remaining notes are on the crystal's structure and ground state.", "In a wide-gap oxide of Ti, V, Nb, Ta, Mo or W, the gap in r²SCAN is typically 0 to 15% below the measured edge of absorption, by our tests."], "caution": "Some of these results are doubtful; see the notes after them.", "structure": {"cell": {"a": 5.629, "b": 5.666, "c": 9.751, "beta": 125.24}, "sites": [["Sr", "2a", 0, 0.2248, 0], ["La", "2a", 0.4856, 0.2854, 0.4982], ["Mg", "2a", 0.2448, 0.248, 0.7501], ["Ta", "2a", 0.7448, 0.247, 0.2497], ["O", "2a", 0.0004, 0.4804, 0.7882], ["O", "2a", 0.068, 0.0427, 0.2914], ["O", "2a", 0.4407, 0.4652, 0.2169], ["O", "2a", 0.5013, 0.0345, 0.7092], ["O", "2a", 0.5651, 0.2691, 0.0067], ["O", "2a", 0.9074, 0.2355, 0.4943]], "relaxed_in": "r²SCAN", "starting_structure": "a calculated one from the Materials Project"}, "values": {"gap_slope_with_pressure_meV_per_GPa": 3.9, "gap_slope_with_log_volume_eV": -0.59, "least_direct_gap_slope_with_log_volume_eV": -0.59, "hydrostatic_bulk_modulus_GPa": 149}, "ground_state": {"method": "r²SCAN", "program": "dft", "energy_above_hull_meV_per_atom": 0, "band_gap_eV": 4.64, "band_gap_with_spin_orbit_eV": 4.6, "magnetic_order": "none"}, "notes_on_the_results": {"notes": ["With 2% less and more volume (steps of 0.02 in ln V), and the shape and atoms relaxed, the pressure changes by +3.12 and −2.84 GPa, which is a bulk modulus of 149 GPa. Each 1% of volume changes a by 0.26%, b by 0.40% and c by 0.31%, and the angles too.", "The r²SCAN gap changes by +12 meV when squeezed and by −12 meV when stretched, so dE/d ln V is −0.59 eV and dE/dP is 3.9 meV per GPa.", "The gap stays direct, so the least direct gap has nearly the same slope.", "A slope of under 1 eV in the volume is within the method's error, so even its sign is unsure."]}, "run_times": {"this_property": ["r²SCAN relaxation in a fixed cell, 7 runs (20 atoms, 150 k-points): from 22 s (2 steps) to 61 s (4 steps) on 16 vCPUs (AMD EPYC), summing to 4.8 min.", "r²SCAN single point with band energies, 3 runs (20 atoms, 36 k-points, bands at 58 k-points): 15 to 19 s each on 16 vCPUs (AMD EPYC), summing to 52 s.", "Together these used 91 vCPU-minutes."]}}